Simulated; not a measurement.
{"material": "amorphous Fe₅₉B₃₂Cr₉", "nominal_atomic_percent": {"B": 32.0, "Cr": 9.0, "Fe": 59.0}, "how_its_cells_were_made": "The learned potential PET-OMat-S 1.0 cooled 4 melts of about 100 atoms (starting temperature 2400 to 2700 K) at 67 to 73 K/ps, with its pressure corrected to DFT's, to 45% of their starting temperature, and then to 300 K in a few ps. VASP, in r²SCAN at one k-point, with collinear spin from a ferromagnetic start, then relaxed each glass's atoms and volume at 0 K. So fast a quench leaves more disorder than a real glass has, and the composition may really crystallise or unmix.", "cell": "Number 4 of 4. One cell's values scatter about the glass's.", "atoms_in_the_cell": {"B": 32, "Cr": 9, "Fe": 59}, "structure": {"method": "A learned potential's quench, relaxed in r²SCAN by VASP.", "cubic_cell_side_angstrom": 9.91, "positions_angstrom": {"B": [[4.08, 0.19, 5.62], [6.35, 6.3, 0.82], [9.25, 2.73, 7.26], [2.19, 4.02, 2.38], [4.57, 6.19, 3.19], [1.38, 4.25, 9.02], [3.53, 5.8, 4.49], [7.41, 7.54, 0.24], [5.86, 2.74, 6.82], [7.18, 1.49, 3.89], [4.63, 6.09, 7.17], [7.74, 0.09, 8.37], [0.05, 6.56, 3.63], [2.73, 9.76, 4.3], [9.19, 7.36, 0.31], [2.21, 7.22, 0.79], [9.02, 9.56, 2.51], [9.23, 5.95, 7.64], [0.54, 0.24, 1.48], [4.31, 2.17, 2.96], [8.57, 2.77, 0.38], [6.69, 8.58, 7.9], [9.84, 9.18, 5.54], [6.64, 7.78, 4.99], [1.4, 0.39, 8.14], [4.58, 0.64, 9.0], [2.28, 3.25, 6.23], [1.25, 6.39, 7.38], [8.52, 2.6, 3.9], [2.83, 3.26, 9.27], [4.91, 8.94, 1.83], [2.93, 8.66, 5.82]], "Cr": [[4.67, 5.02, 9.71], [6.21, 7.59, 2.85], [7.7, 6.02, 4.29], [7.48, 2.37, 8.27], [2.59, 9.04, 2.12], [5.54, 5.99, 5.07], [6.9, 1.32, 0.26], [4.67, 0.98, 1.15], [0.33, 2.44, 5.41]], "Fe": [[7.26, 6.71, 6.84], [6.09, 5.06, 2.42], [8.51, 9.24, 0.62], [8.82, 8.04, 8.32], [4.3, 4.09, 5.94], [2.9, 6.61, 6.15], [7.94, 5.81, 9.22], [1.3, 2.47, 7.93], [2.61, 1.21, 9.66], [4.33, 6.94, 1.31], [0.6, 2.81, 3.13], [2.38, 6.41, 2.87], [8.61, 8.34, 4.02], [2.48, 5.15, 0.6], [6.22, 2.54, 2.44], [9.47, 0.65, 7.17], [0.7, 6.23, 9.31], [3.79, 3.23, 1.2], [8.78, 1.58, 2.03], [4.11, 4.09, 3.45], [0.68, 4.53, 6.81], [6.07, 9.07, 9.86], [2.93, 4.69, 7.75], [7.76, 1.82, 5.84], [0.45, 5.19, 2.1], [6.76, 3.73, 4.6], [9.72, 6.78, 5.77], [1.68, 0.49, 6.01], [4.48, 0.28, 3.42], [3.07, 6.97, 8.67], [5.24, 1.98, 4.99], [1.17, 8.36, 7.15], [8.14, 4.41, 6.55], [6.26, 9.75, 4.81], [6.03, 4.64, 7.66], [7.91, 9.0, 6.31], [3.62, 1.88, 7.12], [0.4, 7.92, 2.03], [3.33, 9.41, 7.71], [5.7, 6.99, 8.79], [1.85, 4.57, 4.52], [0.95, 3.02, 0.74], [3.7, 8.83, 0.05], [9.29, 3.99, 8.89], [1.13, 8.82, 9.68], [1.39, 8.1, 4.45], [4.05, 7.97, 4.17], [5.8, 0.57, 7.33], [6.76, 3.95, 0.27], [2.4, 1.55, 2.29], [8.28, 6.5, 1.99], [9.36, 4.57, 4.32], [4.96, 2.68, 8.87], [9.65, 1.12, 9.49], [0.64, 0.35, 3.7], [5.1, 8.16, 6.51], [6.86, 9.9, 2.42], [2.84, 2.06, 4.59], [8.31, 3.95, 2.16]]}}, "density": {"method": "The volume that VASP's r²SCAN gave after the learned potential's quench.", "known_error": "Against 31 measured amorphous metals it was 3% high on average, and its root-mean-square error in a change was 9%.", "g_per_cm3": 7.01}}